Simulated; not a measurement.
{"formula": "LaY2Ir7Cu2", "space_group": "R-3m", "property": "relaxed structure and formation energy", "method": {"name": "r²SCAN", "program": "dft", "known_error": "On alloys and other crystals with few anions or none in our tests, it missed measured formation enthalpies by 0.05 eV per atom and volumes by 1.5% on average. Its competing phases and elements may have used any of our builds. Put on one zero, their energies agreed within 0.13 meV per atom in nine of ten, but about one magnetic run in fifty ended in another state."}, "notes": ["A learned potential took the relaxation's first steps, and DFT finished it. No distortion of lower symmetry was looked for, except any that an order of spins or orbitals brings, so the crystal may be unstable against one.", "The values with spin–orbit coupling rest on a further run, with no atom moved. All the others leave it out.", "The hull is built from a list of measured and predicted phases of these elements, in the same method. Most of those were relaxed by a learned potential and then loosely by DFT, which in a few left the potential's cell as it was.", "In our tests the cohesive energies of 22 transition metals missed by 0.4 eV per atom on average, and a compound carries its elements' errors in proportion.", "The states at the Fermi level are averaged over about 0.1 eV.", "A label such as Ir1 counts that element's sites, in the structure's order.", "The formation energy is relative to double hcp La, hcp Y (ferromagnetic in r²SCAN, unlike the real metal; the moments lower that metal by about 40 meV per Y atom), fcc Ir and fcc Cu.", "Our list of phases has no other structure of this formula, so none was compared."], "values": {"formation_energy_eV_per_atom": -0.661, "energy_above_hull_meV_per_atom": 0, "cohesive_energy_eV_per_atom": 6.48, "band_gap_eV": 0.0, "states_at_fermi_level_per_eV_per_atom": 0.6, "unenhanced_sommerfeld_coefficient_mJ_per_K2_per_mol_of_atoms": 1.42, "density_g_per_cm3": 14.34, "volume_Å3_per_atom": 17.27, "magnetic_order": "none", "formation_energy_with_spin_orbit_eV_per_atom": -0.667, "band_gap_with_spin_orbit_eV": 0.0, "states_at_fermi_level_with_spin_orbit_per_eV_per_atom": 0.7, "dimensions_of_bonding": 3, "is_polar": false, "nearest_neighbours_Å": {"Ir–Cu": 2.59, "Ir–Ir": 2.62, "Y–Ir": 3.04, "La–Cu": 3.08}, "neighbours": {"La": "6 Cu at 3.08 Å, 12 Ir at 3.39 Å and 2 Y at 3.56 Å", "Y": "12 Ir (6 at 3.04, 3 at 3.15 and 3 at 3.16 Å), 3 Y at 3.34 Å and 1 La at 3.56 Å", "Ir1": "6 Ir at 2.64 Å and 6 Y at 3.15 Å [icosahedron]", "Ir2": "2 Cu at 2.59 and 2.60 Å, 5 Ir (2 at 2.62, 1 at 2.64 and 2 at 2.71 Å), 3 Y (2 at 3.04 and 1 at 3.16 Å) and 2 La at 3.39 Å [icosahedron]", "Cu": "6 Ir (3 at 2.59 and 3 at 2.60 Å), 3 La at 3.08 Å and 3 Cu at 3.08 Å"}, "lowest_mixture_of_other_formulas": [{"formula": "YIr2", "space_group": "Fd-3m", "share_of_atoms": 0.5, "formation_energy_eV_per_atom": -0.872, "structure_is_from": "the Materials Project"}, {"formula": "La3Ir7Cu2", "space_group": "R-3m", "share_of_atoms": 0.333, "formation_energy_eV_per_atom": -0.59, "structure_is_from": "Alexandria"}, {"formula": "Cu", "share_of_atoms": 0.111}, {"formula": "Ir", "share_of_atoms": 0.056}], "energy_above_that_mixture_meV_per_atom": -28}, "structure": {"cell": {"a": 5.33, "c": 25.268}, "sites": [["La", "3a", 0, 0, 0], ["Y", "6c", 0, 0, 0.1409], ["Ir", "3b", 0, 0, 0.5], ["Ir", "18h", 0.1641, 0.8359, 0.2507], ["Cu", "6c", 0, 0, 0.3344]], "relaxed_in": "r²SCAN", "before_relaxation": {"source": "a guess, made by putting other elements into another crystal's structure, and relaxing or resizing it with learned potentials", "space_group": "R-3m", "cell": {"a": 5.34, "c": 25.143}, "sites": [["La", "3a", 0, 0, 0], ["Y", "6c", 0, 0, 0.1407], ["Ir", "3b", 0, 0, 0.5], ["Ir", "18h", 0.1638, 0.8362, 0.2509], ["Cu", "6c", 0, 0, 0.3343]]}}, "notes_on_the_results": {"notes": ["The relaxed crystal is itself among the listed phases, one built by analogy with a form of LaY₂Cu₂Al₇.", "No lower state came from starting with parallel or opposed spins."]}, "run_times": {"relaxation_and_ground_state": ["The learned potential PET-MAD, first guess at the structure, which DFT may not use (12 atoms): 7 s on 4 vCPUs (AMD EPYC).", "r²SCAN single point, 8 runs (12 atoms): from 7 s (200 k-points, light settings) to 40 s (196 k-points, spin-polarised, light settings) on 4 vCPUs (AMD EPYC), summing to 2.7 min.", "r²SCAN single point, 4 runs (spin-polarised, light settings): from 16 s (12 atoms, 196 k-points) to 48 s (24 atoms, 100 k-points) on 16 vCPUs (AMD EPYC), summing to 1.7 min.", "r²SCAN relaxation (12 atoms, 196 k-points, 4 steps): 12 s on 16 vCPUs (AMD EPYC).", "r²SCAN single point with band energies (12 atoms, 256 k-points, bands at 150 k-points): 14 s on 16 vCPUs (AMD EPYC).", "r²SCAN single point with density of states (12 atoms, 108 k-points, 864-point k-mesh for the density of states): 7 s on 16 vCPUs (AMD EPYC).", "r²SCAN+SOC single point with density of states (12 atoms, 108 k-points, 864-point k-mesh for the density of states): 33 s on 16 vCPUs (AMD EPYC).", "Together these used 56 vCPU-minutes."]}}